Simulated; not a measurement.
{"series": "Knocking atoms off bare Cu(110), then modified (added Br: 6 in the cell, or 8.4 per nm²), along the normal", "what_changes": "the kicked atoms", "about": "These values are gathered from the members' own records, and the series may have further members that aren't given here. A pair of members is compared in the methods that have both. The methods disagree on it if two put it in opposite orders, each by more than any stated margin, and it's otherwise too close to tell if one is within that margin. Signs are counted likewise. A percentage is null where the mean size is within the margin. Agreement between methods doesn't show that they're right.", "quantities": [{"quantity": "the least kick that takes it off, in eV", "methods_and_checks": ["Molecular dynamics in r²SCAN in VASP, on few k-points, with each threshold found to within 3%. Where surfaces are compared, each has one site, chosen for its few bonds to the host, and beside a foreign atom if any is. It needn't be the easiest site. A group's atoms all get the same velocity, and the threshold for a recoil of just one of them could be quite different. A sample was searched again in other functionals. Three thresholds in r²SCAN were checked against electron-beam damage. A threshold's largest part is the energy to free an atom, which was checked by 24 elements' cohesive energies, without zero-point or spin–orbit terms. In r²SCAN those are a mean of 0.36 eV (6%) off, and the differences between elements 0.51 eV (25%), of which 94% have the right sign. The three thresholds meet the marks that were set beforehand, but those differences miss theirs, of 20%, so a comparison between elemental solids is rough."], "members": [{"member": "Br from atom 64, with 5 bonds to Cu", "note": "Its own record lists doubts.", "r²SCAN": 3.14}, {"member": "Br from atom 66, with 2 bonds to Cu", "note": "Its own record lists doubts.", "r²SCAN": 3.28}]}, {"quantity": "the frozen removal energy, in eV", "methods_and_checks": ["In VASP, on few k-points. The energy to take the kicked atoms far away with every atom frozen, theirs and the slab's, as single points on the r²SCAN structure. The slab and the free atoms are each neutral, and each the lowest that a few starting spins led to. The other methods start from r²SCAN's electronic states, and only rVV10 has long-range dispersion. Nothing relaxes, so it's more than a desorption energy. It can't be measured."], "members": [{"member": "Br from atom 64, with 5 bonds to Cu", "note": "Its own record lists doubts.", "r²SCAN": 2.81, "r²SCAN+rVV10": 3.08, "PBEsol": 3.07, "RPBE": 1.98}, {"member": "Br from atom 66, with 2 bonds to Cu", "note": "Its own record lists doubts.", "r²SCAN": 2.96, "r²SCAN+rVV10": 3.22, "PBEsol": 3.18, "RPBE": 2.17}], "agreement": {"margin": 0.1, "all methods": {"on_each_member's_sign": {"agree": 2, "disagree": 0}, "on_each_pair's_order": {"agree": 1, "disagree": 0}}, "r²SCAN+rVV10 against r²SCAN": {"on_each_member's_sign": {"agree": 2, "disagree": 0}, "on_each_pair's_order": {"agree": 1, "disagree": 0}, "mean_difference": 0.265, "mean_absolute_difference_as_percent_of_the_mean_size": 9.2, "mean_absolute_difference_in_changes_between_members_as_percent_of_their_mean_size": 6.7}, "PBEsol against r²SCAN": {"on_each_member's_sign": {"agree": 2, "disagree": 0}, "on_each_pair's_order": {"agree": 1, "disagree": 0}, "mean_difference": 0.24, "mean_absolute_difference_as_percent_of_the_mean_size": 8.3, "mean_absolute_difference_in_changes_between_members_as_percent_of_their_mean_size": 26.7}, "RPBE against r²SCAN": {"on_each_member's_sign": {"agree": 2, "disagree": 0}, "on_each_pair's_order": {"agree": 1, "disagree": 0}, "mean_difference": -0.81, "mean_absolute_difference_as_percent_of_the_mean_size": 28.1, "mean_absolute_difference_in_changes_between_members_as_percent_of_their_mean_size": 26.7}}}]}